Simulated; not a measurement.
{"formula": "Zn3BeO4", "space_group": "I-42m", "property": "piezoelectric response", "method": {"name": "r²SCAN, from the Berry phases and stresses of strained cells, the Born charges and the vibrations at Γ, at 0 K", "program": "dft", "known_error": "In our tests of r²SCAN on three crystals like wurtzite, d₃₃ was 2 to 20% from the measured one, and a soft crystal's coefficients, or those whose electrons' and atoms' parts largely cancel, can be much further off."}, "notes": ["The coefficients are the independent ones of one domain, in Voigt's notation, with x along a and y in the plane of a and b. e is for a held strain, and d for a free crystal. Both change sign in the inverted crystal.", "The remaining notes are on the crystal's structure and ground state.", "The gap of an oxide of Zn, Cd, In or tetravalent Sn in r²SCAN is often half the real one."], "caution": "The crystal's structure or ground state is in some doubt; see the notes after the results.", "values": {"largest_longitudinal_e_C_per_m2": 0.85, "largest_longitudinal_d_pC_per_N": 4.8, "largest_shear_d_pC_per_N": 8.5, "size_of_hydrostatic_d_pC_per_N": 0.0, "largest_longitudinal_g_mV_m_per_N": 57.2, "largest_thickness_coupling_k2_percent": 3.2, "largest_shear_thickness_coupling_k2_percent": 7.7, "largest_clamped_film_e31f_C_per_m2": 0.75, "largest_harvesting_figure_GPa": 7.4, "e_C_per_m2": {"e14": -0.75, "e36": -0.69}, "d_pC_per_N": {"d14": -8.5, "d36": -7.7}, "elastic_constants_GPa": {"C11": 217, "C12": 143, "C13": 143, "C33": 206, "C44": 88.6, "C66": 89.6}}, "structure": {"cell": {"a": 4.375, "c": 8.617}, "sites": [["Zn", "2a", 0, 0, 0], ["Zn", "4d", 0, 0.5, 0.25], ["Be", "2b", 0, 0, 0.5], ["O", "8i", 0.2196, 0.2196, 0.3884]], "relaxed_in": "r²SCAN", "starting_structure": "a calculated one from the Materials Project"}, "ground_state": {"method": "r²SCAN", "program": "dft", "energy_above_hull_meV_per_atom": 39, "magnetic_order": "none"}, "notes_on_the_results": {"notes": ["The longitudinal e is largest in size along (x, y, z) = (0.58, 0.58, 0.58), at −0.85 C/m². Of that, +0.78 comes from the electrons with the atoms held, and −1.63 from the atoms' shifts, to which the vibration at 357 cm⁻¹ (61% O and 31% Zn, by kinetic energy) gives −0.84.", "A plate's most nearly longitudinal thickness vibration has a coupling k² of up to 3.2%, with the plate's normal along (x, y, z) = (0.58, 0.58, 0.58). Along it, the static permittivity with the cell held is 8.7, and the stiffness against stretching is 285 GPa. A shear thickness vibration's k² is up to 7.7%, with the normal along the lattice's [110]. Its motion is along (x, y, z) = (0.00, 0.00, 1.00), with an e of 0.75 C/m² in size and a stiffness at zero field of 88.6 GPa. The static permittivity along that normal is 8.7.", "In a film that its substrate holds in the plane, the transverse coefficient e₃₁,f, which is the charge on its faces for a stretch in the plane, is up to 0.75 C/m² in size, with the film's normal along a. With that normal, e₃₁,f is −0.75 C/m² for a stretch along (x, y, z) = (0.00, 0.71, 0.71), against +0.75 for one across that. Of the −0.75, +0.67 comes from the electrons with the atoms held, and −1.42 from the atoms' shifts, to which the vibration at 357 cm⁻¹ (61% O and 31% Zn, by kinetic energy) gives −1.09. The harvesting figure e₃₁,f²/ε is up to 7.4 GPa, with the normal along a, where the film's relative permittivity is 8.7.", "In size, the largest longitudinal d is 4.8 pC/N, along (x, y, z) = (0.58, 0.58, 0.58). The largest voltage coefficient g of a plate with electrodes on its faces, which is d over the free crystal's permittivity, both along its normal, is 57.2 mV m/N, along (x, y, z) = (0.58, 0.58, 0.58). The largest shear coefficient of any cut is 8.5 pC/N in size, with the field along a, and the shear in the plane normal to the field. The crystal isn't polar, so an equal pressure on all sides gives no polarisation.", "The remaining notes are on the crystal's structure and ground state.", "Another structure of this formula, one from Alexandria in space group Pmn2_1, lies 16 meV per atom below the crystal."]}, "run_times": {"this_property": ["r²SCAN DFPT Γ-point phonons, permittivity and Born charges with their ground state (8 atoms, 200 k-points, further k-points of its own for the field's response): 33 s on 4 vCPUs (AMD EPYC 9R45).", "r²SCAN single point with Berry-phase polarisation, 5 runs (8 atoms, 6×6×6 k-mesh): 7 to 35 s each on 4 vCPUs (Intel Xeon), summing to 89 s.", "Together these used 8.1 vCPU-minutes."]}}